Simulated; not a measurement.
{"formula": "LaMnAuGe2", "space_group": "I-4m2", "property": "optical response and colour of a metal", "method": {"name": "r²SCAN", "program": "dft", "known_error": "In our tests on 21 metals, its reflectance near 633 nm missed the measured one by 4 percentage points in the median, but by 19 to 28 in copper, TiN and AuAl₂, and in an earlier test by 38 in VN."}, "notes": ["The spectrum is that of independent particles, without local fields or spin–orbit coupling. The free electrons' damping isn't calculated, but taken as 0.1 eV. The transitions between bands are smeared by 0.1 eV, and their lifetimes, which would smooth peaks and dips, are left out.", "A reflectance is a flat surface's at normal incidence, and the colour is that of its mirror reflection in daylight. They and ε are means over polarisations. The film is free-standing and has that mean ε, and the sunlight is AM1.5G. The sphere is far smaller than the wavelength, and a value for a range is a mean over photon energy. The dip is the lowest clear local minimum from 390 to 750 nm, and its place is only rough.", "r²SCAN puts the filled d bands of Au too high, so any transitions from them begin too low, in a true metal by some tenths of an eV. These are the figures of the magnetic order that is given, and can change much with that order. The plasma energy and colour can be far off if the moments are false. r²SCAN misplaces the f levels of La, so the transitions from or to them are unreliable.", "The lowest plasmon is taken as the first energy at which ε₁ rises through zero with an ε₂ under 2, or under 5 if that zero is sharp. The strongest peak of energy loss can lie far higher. Over 8 eV ε₁ often grazes zero, so the plasmon can be many eV wide, and another zero could have counted. Its energy hasn't been tested against measurement.", "The remaining notes are on the crystal's structure and ground state.", "r²SCAN can give a metal moments that are too large, or that the real one lacks, and can choose the wrong order."], "values": {"unscreened_plasma_energy_of_free_electrons_eV": 3.43, "polarisation_of_plasmon_and_onset": "none, as they are those of the mean ε", "lowest_plasmon_eV": 13.86, "interband_onset_eV": null, "reflectance_percent": {"450 nm": 51, "550 nm": 50, "633 nm": 45, "650 nm": 45}, "permittivity_at_633_nm": {"ε1": 9.7, "ε2": 17}, "dip_in_reflectance": {"wavelength_nm": 660, "reflectance_percent": 45}, "interband_ε2": {"0.5 eV": 18, "0.75 eV": 33, "1 eV": 28, "1.25 eV": 22, "1.5 eV": 16, "2 eV": 17, "3 eV": 15, "5 eV": 8.7}, "colour_CIELAB": {"L*": 76, "a*": -3, "b*": -2, "C*": 3}, "sunlight_absorbed_by_an_opaque_piece_percent": 49, "daylight_through_a_10_nm_film_percent": 22, "width_of_hyperbolic_range_eV": 0.0, "absorption_of_a_small_sphere_in_water_um2_per_um3": {"400 to 700 nm": 12, "700 to 1350 nm": 5.8}, "mean_interband_ε2_from_800_to_2500_nm": 25}, "structure": {"cell": {"a": 4.323, "c": 10.867}, "sites": [["La", "2a", 0, 0, 0], ["Mn", "2c", 0, 0.5, 0.25], ["Au", "2d", 0, 0.5, 0.75], ["Ge", "4e", 0, 0, 0.384]], "relaxed_in": "r²SCAN", "starting_structure": "a calculated one from the Open Quantum Materials Database"}, "ground_state": {"method": "r²SCAN", "program": "dft", "energy_above_hull_meV_per_atom": 0, "magnetic_order": "ferromagnetic"}, "notes_on_the_results": {"notes": ["The free electrons' plasma energy is 3.43 eV (3.4 across c and 3.5 along c). The mean ε₁ first rises through zero at 0.48 eV, but with an ε₂ of 27 that is too damped to count as a plasmon. The lowest zero that is sharp, or has little loss, is the plasmon at 13.86 eV.", "Up to 8 eV, the mean ε₂ of the transitions between bands has local peaks of 34 at 0.8 eV and 20 at 2.2 eV. It is already over 1 at 0.3 eV, the lowest energy that is looked at, so no onset is given. A clear window, in which it stays under 1 just above the plasmon, is looked for only where the plasmon lies under 5 eV.", "At 633 nm, depending on the polarisation, it reflects 43% across c and 49% along c, a contrast of 6 points.", "The absorption of a small sphere of it in water has no strong, clear peak between 0.5 and 5 eV, but rises to 58 μm² per μm³ by 5 eV. The sphere's plasmon needs ε₁ near −3.5 and a small ε₂.", "From 2.26 eV to 3.67 eV, ε₁ is negative for one polarisation and positive for another, and that is the widest of several such stretches. But to count as hyperbolic it has to be larger in size than ε₂ in both, and no such range is 0.05 eV wide. Within that stretch it comes nearest at 2.76 eV, where ε is 4.3 + 18i across c and −4.1 + 17i along c."]}, "run_times": {"this_property": ["r²SCAN single point with independent-particle optics (5 atoms, 864 k-points, 86 bands, k·p interpolation between the k-points, spin-polarised): 3.7 min on 4 vCPUs (Intel Xeon)."]}}